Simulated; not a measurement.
{"formula": "TlCd2NpO6", "space_group": "R3", "property": "spin–orbit splittings at the band edges", "method": {"name": "r²SCAN with spin–orbit coupling", "program": "dft", "known_error": "In our tests on 11 semiconductors with no atom heavier than tellurium, r²SCAN's split-off energies were typically 5% under the measured ones (in Carrier and Wei, arXiv:cond-mat/0403409), while its gaps are usually too narrow, and its spin splittings have had only one test against measurement (Sakano et al., arXiv:1205.3005)."}, "notes": ["The bands, and so the gap, were made self-consistent with spin–orbit coupling, with no atom moved.", "Coordinates of k are in the reciprocal axes of the conventional cell.", "The remaining notes are on the crystal's structure and ground state.", "Where empty 5f levels set the gap, that in r²SCAN can be far narrower than a hybrid functional's, and we haven't tested it against measurement.", "With spin–orbit coupling a gap in r²SCAN is usually too narrow, so it needn't be nearer the real one than the gap without."], "caution": "Some of these results are doubtful; see the notes after them.", "structure": {"cell": {"a": 5.816, "c": 15.953}, "sites": [["Tl", "3a", 0, 0, 0], ["Cd", "3a", 0, 0, 0.2057], ["Cd", "3a", 0, 0, 0.7299], ["Np", "3a", 0, 0, 0.5269], ["O", "9b", 0.013, 0.3063, 0.461], ["O", "9b", 0.0911, 0.7159, 0.2734]], "relaxed_in": "r²SCAN", "starting_structure": "a calculated one from the Alexandria database"}, "values": {"r²SCAN_gap_without_the_coupling_eV": 0.66, "r²SCAN_gap_with_the_coupling_eV": 0.52, "valence_top_at": "near k = (0.5, −0.03, 0.28)", "conduction_bottom_at": "near k = (0, 0, 0.75)", "valence_spin_splitting_meV": 57, "valence_spin_splitting_coefficient_α_eV_Å": 0.32, "conduction_spin_splitting_meV": 21}, "ground_state": {"method": "r²SCAN", "program": "dft", "energy_above_hull_meV_per_atom": 138, "magnetic_order": "none"}, "notes_on_the_results": {"notes": ["r²SCAN's gap with the coupling, 0.52 eV, is well under HSE06's with spin–orbit coupling, 1.73, which can make the spin splittings many times too large.", "Without the coupling, neither edge is a threefold level that lies clear of the other bands, so no split-off energy is given.", "Spins at the valence edge: the band's two branches lie 57 meV apart. The edge lies 0.095 Å⁻¹ from the zone-boundary point k = (0.5, 0, 0.5), where time reversal makes them meet, and 15 meV higher than the band there. Near that point they part by 2αk, with a linear coefficient α of 0.32 eV Å roughly along [0 1 1], 0.10 roughly along [2 1 0], and next to nothing at right angles to both. The spins keep mostly to one axis, along [1 3 −3]. Their component along it makes up 90% of their squared length, with each direction of k weighted by its splitting squared. The points that are equivalent to it, or nearly, have other axes, and over them all the share is 81%. Rashba's pattern makes up 27% of the spins' squared length, with the same weights.", "Spins at the conduction edge: the band's two branches lie 21 meV apart, with their spins along [0 0 1]. The edge is a valley away from the k-points at which time reversal makes them meet, so it has no linear coefficient."]}, "run_times": {"this_property": ["r²SCAN+SOC single point with band energies (10 atoms, 100 k-points, with a search for the band edges over many further k-points): 2.8 min on 16 vCPUs (Intel Xeon)."]}}